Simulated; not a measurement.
{"formula": "VCl2", "space_group": "P-3m1", "property": "relaxed structure and ground state", "method": {"name": "BLYP", "program": "dft", "in_general": "The crystal is relaxed with density functional theory in a plane-wave PAW code, using BLYP, a GGA functional, with spin. DFT starts from a learned potential's guess (PET-MAD or PET-OMat) where that lies near the starting structure, and from the starting structure too where the guess goes far. A few collinear magnetic orders are tried wherever a moment survives, and the relaxation keeps the starting symmetry unless such an order lowers it. All this is at 0 K, for perfectly ordered crystals, without zero-point energy, spin–orbit coupling, a Hubbard U or long-range dispersion forces."}, "caution": "Some of these results are doubtful; see the notes after them.", "values": {"volume_Å3_per_atom": 44.15, "density_g_per_cm3": 1.53, "formation_energy_eV_per_atom": -1.297, "band_gap_eV": 1.58, "least_direct_gap_eV": 1.59, "magnetic_order": "antiferromagnetic", "net_spin_moment_μB_per_formula_unit": 0.0, "largest_atomic_spin_moment_μB": 2.42}, "structure": {"cell": {"a": 3.665, "c": 11.389}, "sites": [["V", "1a", 0, 0, 0], ["Cl", "2d", "1/3", "2/3", 0.1218]], "relaxed_in": "BLYP", "starting_structure": "a calculated one from the Materials Project", "before_relaxation": {"space_group": "P-3m1", "cell": {"a": 3.639, "c": 6.091}, "sites": [["V", "1a", 0, 0, 0], ["Cl", "2d", "1/3", "2/3", 0.2217]]}}, "notes_on_the_results": {"notes": ["Relaxed VCl₂: space group P-3m1, 3 atoms in the primitive cell, 44.15 Å³ per atom, 1.53 g/cm³", "Neighbours: V has 6 Cl at 2.53 Å [VCl₆ octahedron]. Cl has 3 V at 2.53 Å. The shortest V–V distance is 3.66 Å.", "The strongest bonds, judged by their lengths, form layers.", "DFT ends in this structure from a learned potential's guess, which lay near the starting structure.", "Formation energy: −1.297 eV per atom, from bcc V (space group Im-3m) and Cl₂ molecules.", "Magnetism: antiferromagnetic, with no net moment. Spins are opposed in 2/3 of the V–V pairs at 3.66 Å. The moments within atomic spheres, whose radii are about 0.4 of each atom's shortest bond and so grow with it, are V ±2.42 μB.", "This is the lowest state found from 18 collinear starts. On one structure close to the final one, rougher runs with fewer k-points give the states these energies in meV per V, by the share of V–V pairs that are opposed: this order (2/3 at 3.66 Å, 1/3 at 6.35 Å and all at 11.39 Å), −60; 2/3 at 3.66 Å, 2/3 at 6.35 Å and none at 11.39 Å, −59; 2/3 at 3.66 Å, 2/3 at 6.35 Å and all at 11.39 Å, −59; parallel, 0. With each relaxed and with the full k-points, this state lies 50 meV per V below parallel spins. The list leaves out further states, from 0.0 up.", "By our own fit to the orders' energies, the V–V pairs at 3.66 Å favour opposed spins, yet this order has 1/3 of them parallel. So a non-collinear order, which this search leaves out, is likely to be lower on the undistorted crystal, although this order's distortion can make up for that.", "This order strains the crystal by up to 0.7% and shifts atoms by up to 0.05 Å, which is averaged out in the structure above.", "Band gap (BLYP): 1.58 eV, indirect. The least direct gap is 1.59 eV. That is in the zone of the magnetic cell, which is 4 times as large as the crystal's primitive cell and folds its bands."], "on_the_method": {"caveats": ["Its layers, chains or molecules are all but unbound in this functional, so its volume probably depends on where the relaxation stopped."]}}, "run_times": {"this_calculation": ["BLYP single point, 23 runs: from 4 s (3 atoms, 196 k-points, spin-polarised) to 13 s (12 atoms, 64 k-points, spin-polarised, cell with vacuum, light settings) on 4 vCPUs (Intel Xeon), summing to 2.7 min.", "BLYP single point (12 atoms, 48 k-points, spin-polarised, light settings): 4 s on 16 vCPUs (AMD EPYC).", "BLYP relaxation, 5 runs (spin-polarised): from 7 s (3 atoms, 72 k-points, 2 steps) to 51 s (6 atoms, 36 k-points, 17 steps) on 4 vCPUs (Intel Xeon), summing to 2.0 min.", "BLYP relaxation, 4 runs (spin-polarised): from 4 s (12 atoms, 25 k-points, cell with vacuum, 2 steps) to 19 s (12 atoms, 24 k-points, 16 steps) on 16 vCPUs, summing to 36 s.", "BLYP single point with band energies, 2 runs (12 atoms, 144 k-points, spin-polarised, cell with vacuum): 12 s (bands at 43 k-points) and 17 s (bands at 34 k-points) on 16 vCPUs (Intel Xeon).", "Together these used 37 vCPU-minutes."]}}